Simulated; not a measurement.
{"formula": "AgHg2BS4", "space_group": "Pmn2_1", "property": "point defect", "of": {"defect": "Li on Hg's site"}, "method": {"name": "r²SCAN supercell at one k-point, searched from several starting structures in PBEsol, corrected for its size, and set against HSE06's band edges", "program": "VASP 6.6.1, with our DFT code for the band edges and the permittivity, and pydefect 0.10.1 for the correction", "known_error": "Twenty-four acceptors' levels were 0.26 eV from measured ones on average, and mostly too deep; formation energies were 0.5 eV off for Schottky and Frenkel pairs, nearly all in halides, and a like calculation of neutral oxygen vacancies was 0.8 eV off."}, "notes": ["Charges from +3 to −1 were calculated, in a supercell of 64 atoms whose images lie 12.1 Å apart. There, at one mean-value k-point, away from Γ, VASP relaxed 14 defect structures with PBEsol, and then, with r²SCAN, the best at each charge that the defect held. A relaxation stops, often at its first step in the second functional, once it is predicted to gain under 4 meV more in the first or 8 meV in the second, and that gain is counted. One that runs out of steps may have up to 50 meV left. The size correction (after Kumagai and Oba) uses a static permittivity of 14 to 23 by axis.", "This Li has no valence electron left to give once the defect's charge is −1, so at +1 the further holes are on the host's atoms. Only the nearest neighbours are listed, so longer bonds may be left out.", "The remaining notes are on the crystal's structure and ground state.", "r²SCAN puts Cu's and Ag's filled d levels too high, so such a compound's gap is typically 0.6 to 1.1 eV too narrow, and can close."], "structure": {"cell": {"a": 7.796, "b": 6.621, "c": 6.456}, "sites": [["Ag", "2a", 0, 0.148, 0], ["Hg", "4b", 0.2432, 0.2992, 0.4694], ["B", "2a", 0, 0.8108, 0.4944], ["S", "2a", 0, 0.0816, 0.6084], ["S", "2a", 0, 0.8099, 0.1947], ["S", "4b", 0.2088, 0.6784, 0.5848]], "relaxed_in": "r²SCAN", "starting_structure": "a calculated one from the Alexandria database"}, "values": {"host_band_gap_eV": 1.64, "stable_charges": [1, -1], "transition_levels": [{"charges": "+1/-1", "above_valence_band_eV": 0.37, "below_conduction_band_eV": 1.27}], "formation_energy_with_fermi_level_at_valence_band_top_eV": {"+1": 0.19, "-1": 0.93}, "formation_energy_with_fermi_level_in_mid_gap_eV": 0.11, "growth_for_these_energies": {"favours_the_defect": "most", "chemical_potentials_from_elements_at_0_K_eV": {"Li": -2.35, "Hg": -0.3}, "in_equilibrium_with": ["the phases into which the crystal would decompose, in its place", "solid HgS from the Materials Project", "solid AgBS₂ (structure by analogy)", "solid BS₂", "solid Ag₃BS₃ (structure by analogy)", "solid Li₅B₇S₁₃ from the Materials Project"]}}, "ground_state": {"method": "r²SCAN", "program": "our DFT code", "energy_above_hull_meV_per_atom": 29, "magnetic_order": "none"}, "notes_on_the_results": {"notes": ["Aligned by the mean electrostatic potential, HSE06's valence-band top lies 0.43 eV below r²SCAN's, and its conduction-band bottom 0.23 eV above r²SCAN's, whose gap is 0.98 eV with the supercell's settings. These values leave out spin–orbit coupling, which narrows the ground state's gap by 0.02 eV. Unless it is said below, a deep level stays put while those edges move, so its depth changes by that edge's shift.", "The level (+1/−1) takes more than one electron at once (negative U), and there the charge 0 lies 0.34 eV higher by a hydrogen-like estimate.", "At a charge of −1, it has 4 S at 2.40 to 2.48 Å, where Hg had 4 S at 2.52 to 2.63 Å. At a charge of +1, it has 4 S at 2.36 to 2.55 Å, where Hg had 4 S at 2.52 to 2.63 Å, and lies 0.3 Å off the site, and two S have formed a bond of 2.09 Å.", "These energies put the crystal 29 meV per atom above its competing phases of other formulas, which is within the functional's error, so it is taken as level with them, which narrows the chemical potentials' range or fixes them.", "With the Fermi level less than 0.71 eV below the conduction-band bottom its energy is below zero, so it would form until it had pushed the Fermi level back."]}, "run_times": {"this_property": ["Our DFT code, r²SCAN single point (16 atoms, 36 k-points): 16 s on 4 vCPUs (Intel Xeon 6975P-C).", "Our DFT code, HSE06 single point with band energies (16 atoms, 54 k-points, bands at 2 k-points): 3.2 min on 16 vCPUs (AMD EPYC).", "Our DFT code, r²SCAN single point with band energies (16 atoms, 64 k-points, bands at 4 k-points): 21 s on 4 vCPUs (AMD EPYC).", "Our DFT code, r²SCAN DFPT Γ-point phonons, permittivity and Born charges with their ground state (16 atoms, 72 k-points, 294-point k-mesh for the density and further k-points of its own for the field's response): 2.9 min on 16 vCPUs (AMD EPYC).", "Our DFT code, r²SCAN DFPT Γ-point phonons with their ground state (16 atoms, 256 k-points): 3.3 min on 16 vCPUs (AMD EPYC).", "pydefect, finite-size charge corrections, 13 runs: 3 to 4 s each on 4 vCPUs (AMD EPYC), summing to 40 s.", "Its runs, timed or not, include those on the perfect crystal, and any on an element, but not those behind its hull of competing phases."]}}